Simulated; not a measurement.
{"formula": "Ca2CrN2", "space_group": "C2/m", "property": "electric field gradients and quadrupole couplings", "method": {"name": "r²SCAN", "program": "dft", "known_error": "In our tests on 74 crystals, none a known magnet or with a U, 83 quadrupole couplings lay typically 10% from the measured ones, but small ones can be far off, and in four salts with nearly degenerate d orbitals Fe's Mössbauer splittings were mostly 1.6 to 3 times too large."}, "notes": ["The gradients are for atoms at rest. Vzz is the tensor's principal value of largest size. A coupling is the size of eQVzz/h, for the isotope's tabulated quadrupole moment Q (Stone, IAEA, INDC(NDS)-0833, 2021). A site's number counts its element's sites in the structure's order.", "The gradients are those of the magnetic state, whose order, uneven filling of the orbitals or slight distortion can give a site a gradient or an asymmetry that the structure's symmetry forbids. Where it makes a site's atoms differ, the largest is given. An NQR line leaves out the hyperfine field of that order, which would split it.", "The remaining notes are on the crystal's structure and ground state.", "r²SCAN can give a metal moments that are too large, or that the real one lacks, and can choose the wrong order.", "r²SCAN puts the magnetic metals Cr, Fe and Co too low in energy beside many of their compounds, so this crystal's energy above the hull may be too high."], "caution": "Some of these results are doubtful; see the notes after them.", "values": {"sites": {"Ca1": {"Vzz_1e21_V_per_m2": 2.56, "asymmetry": 0.88, "isotope": "43Ca", "quadrupole_coupling_size_MHz": 2.52, "highest_NQR_line_MHz": 0.496}, "Ca2": {"Vzz_1e21_V_per_m2": 1.76, "asymmetry": 0.96, "isotope": "43Ca", "quadrupole_coupling_size_MHz": 1.73, "highest_NQR_line_MHz": 0.335}, "Cr": {"Vzz_1e21_V_per_m2": 11.6, "asymmetry": 0.52, "isotope": "53Cr", "quadrupole_coupling_size_MHz": 42.0, "highest_NQR_line_MHz": 21.9}, "N1": {"Vzz_1e21_V_per_m2": -3.22, "asymmetry": 0.53, "Vzz_axis": "towards a neighbouring Cr", "isotope": "14N", "quadrupole_coupling_size_MHz": 1.59, "highest_NQR_line_MHz": 1.41}, "N2": {"Vzz_1e21_V_per_m2": 2.27, "asymmetry": 0.83, "Vzz_axis": "along b", "isotope": "14N", "quadrupole_coupling_size_MHz": 1.12, "highest_NQR_line_MHz": 1.08}}}, "structure": {"cell": {"a": 10.91, "b": 5.001, "c": 6.526, "beta": 119.14}, "sites": [["Ca", "4i", 0.0317, 0, 0.2732], ["Ca", "4i", 0.3226, 0, 0.8818], ["Cr", "4i", 0.3671, 0, 0.3704], ["N", "4i", 0.1951, 0, 0.1331], ["N", "4i", 0.4894, 0, 0.7057]], "relaxed_in": "r²SCAN", "starting_structure": "a calculated one from the Alexandria database"}, "ground_state": {"method": "r²SCAN", "program": "dft", "energy_above_hull_meV_per_atom": 117, "magnetic_order": "antiferromagnetic"}, "notes_on_the_results": {"notes": ["By Löwdin's projections, N1's p orbital along the axis of Vzz holds 1.47 electrons, and the two across it 1.38 each on average; N2's p orbital along the axis of Vzz holds 1.37 electrons, and the two across it 1.42 each on average. These counts move charge from anions to cations, so they compare only between sites with like neighbours, and to about 0.03 electron. In our tests an imbalance of under 0.2 electron followed the gradient poorly.", "At Ca1, Ca2 and Cr, a coarser mesh of k-points may change the gradient by up to a quarter, or by 0.04 × 10²¹ V/m² where it is small.", "Where the asymmetry is near 1, Vzz's sign and axis say little.", "The remaining notes are on the crystal's structure and ground state.", "The ground state's bands, in r²SCAN, touch or overlap only slightly, and that functional can close a real gap."]}, "run_times": {"this_property": ["r²SCAN single point with electric field gradients, 2 runs (10 atoms, spin-polarised): 2.3 min (1,323 k-points) and 4.6 min (2,816 k-points) on 16 vCPUs (AMD EPYC).", "r²SCAN single point (10 atoms, 576 k-points, spin-polarised): 77 s on 16 vCPUs (AMD EPYC).", "Together these used 2.2 vCPU-hours."]}}